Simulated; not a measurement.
{"formula": "Cu2Ag3Au4", "space_group": "C2/m", "property": "electric field gradients and quadrupole couplings", "method": {"name": "r²SCAN", "program": "dft", "known_error": "These runs use's own PAW data, which differ from the ground state's."}, "notes": ["The gradients are for atoms at rest. Vzz is the tensor's principal value of largest size. A coupling is the size of eQVzz/h, for the isotope's tabulated quadrupole moment Q (Stone, IAEA, INDC(NDS)-0833, 2021). A site's number counts its element's sites in the structure's order.", "Spin–orbit coupling is left out, which can move the gradients at and beside Au. In our tests it moved some heavy elements' by next to nothing, and Bi's in Bi₂Se₃ by over half."], "caution": "Some of these results are doubtful; see the notes after them.", "values": {"sites": {"Cu": {"Vzz_1e21_V_per_m2": 0.96, "asymmetry": 0.38, "isotope": "63Cu", "quadrupole_coupling_size_MHz": 5.09, "highest_NQR_line_MHz": 2.6}, "Ag1": {"Vzz_1e21_V_per_m2": -2.9, "asymmetry": 0.85}, "Ag2": {"Vzz_1e21_V_per_m2": -0.54, "asymmetry": 0.47}, "Au1": {"Vzz_1e21_V_per_m2": 3.35, "asymmetry": 0.79, "Vzz_axis": "at 46° to its shortest bond (to Cu)", "isotope": "197Au", "quadrupole_coupling_size_MHz": 44.3, "highest_NQR_line_MHz": 24.3}, "Au2": {"Vzz_1e21_V_per_m2": 6.54, "asymmetry": 0.12, "Vzz_axis": "at 46° to its shortest bond (to Cu)", "isotope": "197Au", "quadrupole_coupling_size_MHz": 86.5, "highest_NQR_line_MHz": 43.3}}}, "structure": {"cell": {"a": 8.939, "b": 3.95, "c": 8.605, "beta": 106.46}, "sites": [["Cu", "4i", 0.3323, 0, 0.7791], ["Ag", "2a", 0, 0, 0], ["Ag", "4i", 0.3327, 0, 0.4449], ["Au", "4i", 0.0041, 0, 0.3269], ["Au", "4i", 0.3293, 0, 0.1131]], "relaxed_in": "r²SCAN", "starting_structure": "a calculated one from the Alexandria database"}, "ground_state": {"method": "r²SCAN", "program": "dft", "energy_above_hull_meV_per_atom": 51, "magnetic_order": "none"}, "notes_on_the_results": {"notes": ["At Au1, a coarser mesh of k-points changes the gradient by 7%.", "By Löwdin's projections in the DFT code, Au1's d orbitals hold 9.79 electrons, and dxy + dx²−y² − (dxz + dyz)/2 − dz² is 0.00, with z along the axis of Vzz; Au2's d orbitals hold 9.78 electrons, and dxy + dx²−y² − (dxz + dyz)/2 − dz² is −0.01, with z along the axis of Vzz. These counts move charge from anions to cations, so they compare only between sites with like neighbours, and to about 0.03 electron. A positive imbalance makes Vzz more positive, but uneven p orbitals, which aren't counted, often outweigh it.", "The gradient at Au1 and Au2 is less sure than the known error says. Those of linear gold(I) were 11 to 38% too small, and those of square-planar gold(III) up to 1.9 mm/s off, most of all where the measured one is near zero.", "At Cu, Ag1 and Ag2, a coarser mesh of k-points may change the gradient by up to a quarter, or by 0.04 × 10²¹ V/m² where it is small.", "Where the asymmetry is near 1, Vzz's sign and axis say little."]}, "run_times": {"this_property": ["r²SCAN single point with electric field gradients (9 atoms, 2,880 k-points): 40 s on 16 vCPUs (Intel Xeon).", "r²SCAN single point with electric field gradients on a coarser k-mesh as a check (9 atoms, 1,296 k-points): 2.5 min on 4 vCPUs (Intel Xeon).", "r²SCAN single point (9 atoms, 576 k-points): 21 s on 16 vCPUs (Intel Xeon).", "Together these used 26 vCPU-minutes."]}}